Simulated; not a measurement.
{"material": "amorphous SiO₂/largely crystalline HfO₂ with an oxide layer of 75% Ce and 25% Dy", "family": "dipole layers between amorphous silica and largely crystalline hafnia", "design": {"dopant": "Ce", "codopant": "Dy", "share": 25}, "added_cations_1e14_per_cm2": {"Ce": 5.44, "Dy": 1.81}, "method": "Learned potentials made this structure. NEP89 quenched the two films, and PET-MAD relaxed them, and then, with every mass set to 25 u, melted the middle of the stack at 5000 K, held it at 3200 K for 4.5 ps, cooled it to 1400 K in 9 ps and then to 100 K, and relaxed it. r²SCAN in our DFT code at 500 eV (PAW, Γ point, dipole correction) then relaxed it for up to 12 steps, towards 0.12 eV/Å. Atoms tagged 0 stayed where the potentials put them, and those tagged 2 moved as one body. The undoped stacks' and crystalline oxides' values were calculated beforehand in our DFT code, with the same PAW files. A threshold shift is the vacuum step of a blank, which is the same stack with a layer of HfO₂, less this stack's. The learned potential is poor for open 4f shells, so it melted Y in place of Dy, and only the DFT relaxation tells the two apart. There Dy is trivalent, with its 4f electrons held in the core, so their levels are left out of the gap.", "check_against_measurements": "This method missed its check: for six elements, differences between mean shifts were 0.32 V off, where 0.25 was allowed and predicting no change gives 0.44. That supports a large change's direction, and not its size. The other quantities are unchecked. No measured shift was compared for Ce. Measured with Dy alone, in other stacks: about −0.25 V from a 1 nm cap, of which an unknown share reached the interface (Van Elshocht et al., Journal of Vacuum Science and Technology B 27, 209, 2009).", "limits": "There is no silicon channel, gate metal or fixed charge, and the layer was put at the interface by hand. The potentials have no explicit long-range electrostatics. PET-MAD's energies favour large dipoles more than r²SCAN's do, so it probably exaggerates differences between layers. The slab's free faces can set its gap. The melt's height is fixed by an assumed volume for each oxide, which the added thickness mostly repeats.", "note": "This is one small glass. Its step scatters from glass to glass by 0.6 to 1.2 V, depending on the layer, so only the mean of many is a prediction. A state's shares are as our DFT code divides it among the atoms, and another division would give other shares.", "caution": "Some of these results are doubtful; see the notes after them.", "zero_of_the_shifts": "The blank only adds HfO₂ to HfO₂, which should shift nothing, yet its vacuum step lies 0.26 ± 0.05 V from that of the stack with no layer, for an unknown cause. So the zero of these shifts is unsure by about that much, and those from the blank were mostly more negative than the measured ones.", "threshold_shift_of_all_cells_V": {"mean": -0.391, "standard_error": 0.057, "cells": 126, "mean_from_the_stack_with_no_layer": -0.13}, "r2SCAN": {"vacuum_step_hafnia_less_silica_eV": -0.677, "slab_gap_eV": 0.621, "highest_filled_state_shares": {"O": 0.95, "Si": 0.0, "Hf": 0.05, "Dy": 0.0, "Ce": 0.0}, "lowest_empty_state_shares": {"O": 0.04, "Si": 0.0, "Hf": 0.0, "Dy": 0.0, "Ce": 0.96}, "threshold_shift_V": -0.894, "largest_force_left_eV_per_angstrom": 0.055, "dopants": {"Ce": {"effective_coordination_number": 5.71, "oxygen_bond_angstrom": 2.288, "share_of_its_oxygens_on_Si": 0.45, "share_of_its_oxygens_on_Hf": 0.58}, "Dy": {"effective_coordination_number": 5.49, "oxygen_bond_angstrom": 2.289, "share_of_its_oxygens_on_Si": 0.36, "share_of_its_oxygens_on_Hf": 0.55}}, "Si_O_Si_bridges": 43, "oxygens_on_one_Si": 11, "O_O_bonds": 0}, "structure_from_the_learned_potentials": {"cell_angstrom": [10.5, 10.5, 29.0], "elements": "O Si Si O O Si Si O O Si O O O O O O Si Si O O O O O Si O O O O O Si O O Si Si Si O O O O O Si O Si O O Si O Si O O O O O O Si Si Si O Si O Si O O O O O Si Si Si O O O O O O O Hf O O Hf Hf O Hf O Hf O O Hf O O O Hf O O Hf O Hf O O Hf O O O O Hf O O O Hf Hf O O O Hf O Hf O Hf O O O Hf O Hf O Hf O O O Hf O O Hf O O Hf O Hf O O O Hf O O O O Dy Ce O O Ce Ce O Dy O O Ce O O O O O O O O Ce Ce", "tags": "01110110100100100000110011110000010110001101001101000110001101001101100012212112121121211212222111121122221221122221211121122112121112212211212211111111111111111111111", "positions_angstrom": [[3.617, 1.126, 7.251], [0.531, 0.798, 11.627], [7.965, 1.312, 11.712], [8.018, 1.058, 10.11], [2.63, 7.328, 5.425], [6.539, 5.558, 13.379], [2.751, 2.884, 12.722], [6.095, 4.151, 5.662], [8.091, 5.705, 12.767], [1.507, 3.139, 6.048], [9.418, 0.23, 5.879], [1.278, 7.802, 9.658], [2.141, 4.634, 5.809], [0.182, 6.115, 5.871], [5.857, 3.059, 10.121], [10.441, 2.784, 5.715], [6.279, 2.517, 5.852], [1.749, 6.162, 6.201], [7.219, 9.412, 6.73], [8.988, 1.961, 7.802], [4.672, 0.011, 11.42], [0.145, 4.46, 12.698], [2.459, 2.173, 5.151], [8.832, 9.543, 6.831], [6.669, 0.55, 17.819], [3.583, 9.055, 9.696], [0.625, 5.278, 10.144], [1.929, 10.248, 11.231], [9.32, 8.074, 6.435], [2.61, 7.685, 8.52], [4.846, 8.746, 6.192], [6.202, 2.205, 7.451], [6.778, 5.261, 6.652], [9.004, 7.078, 12.551], [9.443, 6.507, 6.807], [0.083, 1.088, 10.032], [7.344, 0.128, 12.577], [1.699, 2.822, 7.642], [9.465, 6.393, 8.438], [7.808, 2.2, 5.4], [1.234, 5.0, 11.601], [5.345, 7.664, 11.211], [3.26, 8.761, 5.968], [2.451, 3.947, 11.522], [5.09, 1.649, 5.135], [9.194, 1.832, 6.177], [3.088, 1.394, 9.662], [3.362, 0.017, 10.5], [9.324, 9.931, 8.33], [9.609, 7.176, 11.027], [3.969, 6.852, 8.834], [2.619, 8.9, 7.446], [6.53, 4.688, 8.152], [7.096, 2.642, 12.21], [5.642, 3.276, 11.715], [3.077, 2.262, 8.278], [6.088, 8.315, 7.098], [6.265, 6.781, 6.607], [0.004, 6.725, 9.708], [1.563, 1.768, 12.515], [3.602, 1.123, 5.621], [4.344, 2.558, 12.4], [8.343, 5.433, 6.308], [1.749, 6.509, 7.808], [8.041, 8.295, 12.954], [1.892, 6.294, 12.372], [5.746, 3.326, 8.529], [9.273, 0.908, 9.064], [4.827, 7.923, 9.746], [5.972, 8.356, 8.73], [3.092, 10.142, 5.118], [4.138, 3.494, 8.379], [9.47, 1.755, 12.254], [0.322, 7.856, 21.859], [0.37, 9.607, 23.813], [4.464, 9.594, 19.574], [1.736, 9.606, 22.338], [10.352, 9.99, 12.388], [0.9, 6.368, 17.756], [6.985, 2.599, 22.357], [8.417, 9.656, 18.441], [5.574, 0.854, 21.868], [10.354, 2.5, 19.446], [2.595, 3.44, 14.268], [9.577, 4.35, 23.449], [1.785, 6.048, 20.234], [8.429, 9.603, 23.879], [7.188, 4.282, 19.627], [5.385, 2.739, 16.182], [8.096, 4.349, 22.07], [9.475, 0.767, 18.956], [6.985, 6.1, 22.357], [3.172, 9.604, 23.873], [8.431, 6.103, 23.879], [1.736, 2.605, 22.336], [1.533, 9.604, 20.212], [5.656, 7.83, 19.669], [3.524, 9.028, 13.654], [1.745, 2.674, 20.139], [6.988, 9.601, 22.352], [6.989, 9.648, 20.16], [7.554, 6.183, 16.455], [5.615, 2.599, 23.829], [5.57, 4.348, 21.87], [1.735, 6.106, 22.338], [2.851, 7.856, 22.054], [4.893, 6.042, 16.365], [8.1, 7.851, 22.065], [9.575, 7.852, 23.448], [3.069, 6.771, 17.164], [0.3, 3.26, 17.726], [5.571, 7.844, 21.87], [8.43, 2.599, 23.882], [9.577, 0.852, 23.447], [5.616, 6.097, 23.829], [0.902, 7.74, 19.486], [0.32, 4.354, 21.857], [6.279, 0.915, 15.893], [2.942, 4.546, 17.465], [7.764, 3.895, 17.688], [0.372, 2.605, 23.814], [2.766, 10.378, 18.87], [2.204, 8.536, 18.023], [4.318, 4.353, 23.451], [5.614, 9.601, 23.82], [6.192, 7.65, 16.098], [9.543, 8.126, 19.014], [2.854, 0.853, 22.052], [4.31, 8.453, 16.571], [4.318, 7.852, 23.451], [9.985, 4.481, 15.332], [2.276, 7.153, 15.358], [5.73, 0.809, 19.635], [2.849, 4.358, 22.055], [0.371, 6.103, 23.815], [2.918, 9.549, 15.599], [0.324, 0.859, 21.857], [4.32, 0.852, 23.449], [2.287, 0.517, 17.001], [6.846, 2.432, 20.25], [8.102, 0.851, 22.062], [6.205, 4.551, 16.603], [3.173, 2.604, 23.865], [3.173, 6.106, 23.87], [10.216, 7.22, 13.649], [1.073, 9.591, 14.665], [1.247, 5.485, 14.437], [9.072, 9.812, 14.417], [5.669, 4.829, 12.201], [6.7, 8.236, 18.0], [9.686, 5.125, 17.508], [5.7, 9.11, 12.819], [5.97, 6.934, 13.99], [3.218, 2.434, 16.329], [4.032, 1.584, 18.87], [4.281, 0.594, 15.361], [3.332, 4.433, 19.533], [8.866, 9.525, 16.422], [4.141, 6.703, 19.036], [8.006, 1.54, 14.976], [9.258, 4.187, 19.616], [6.808, 4.405, 14.52], [6.532, 9.476, 15.05], [6.868, 6.2, 20.219], [5.436, 4.32, 18.611], [8.884, 3.419, 13.902], [1.572, 8.505, 12.83]]}, "structure_after_r2SCAN": {"cell_angstrom": [10.5, 10.5, 29.0], "elements": "O Si Si O O Si Si O O Si O O O O O O Si Si O O O O O Si O O O O O Si O O Si Si Si O O O O O Si O Si O O Si O Si O O O O O O Si Si Si O Si O Si O O O O O Si Si Si O O O O O O O Hf O O Hf Hf O Hf O Hf O O Hf O O O Hf O O Hf O Hf O O Hf O O O O Hf O O O Hf Hf O O O Hf O Hf O Hf O O O Hf O Hf O Hf O O O Hf O O Hf O O Hf O Hf O O O Hf O O O O Dy Ce O O Ce Ce O Dy O O Ce O O O O O O O O Ce Ce", "tags": "01110110100100100000110011110000010110001101001101000110001101001101100012212112121121211212222111121122221221122221211121122112121112212211212211111111111111111111111", "positions_angstrom": [[3.617, 1.126, 7.251], [0.596, 0.751, 11.53], [7.997, 1.288, 11.655], [8.043, 1.06, 10.064], [2.63, 7.328, 5.425], [6.6, 5.537, 13.207], [2.777, 2.839, 12.622], [6.095, 4.151, 5.662], [8.148, 5.677, 12.601], [1.507, 3.139, 6.048], [9.418, 0.23, 5.879], [1.307, 7.797, 9.664], [2.141, 4.634, 5.809], [0.182, 6.115, 5.871], [5.879, 2.977, 10.09], [10.441, 2.784, 5.715], [6.279, 2.517, 5.852], [1.749, 6.162, 6.201], [7.219, 9.412, 6.73], [8.988, 1.961, 7.802], [4.75, 0.012, 11.326], [0.198, 4.385, 12.578], [2.459, 2.173, 5.151], [8.832, 9.543, 6.831], [6.779, 0.507, 17.558], [3.599, 9.034, 9.683], [0.66, 5.244, 10.05], [1.986, 10.234, 11.163], [9.32, 8.074, 6.435], [2.61, 7.685, 8.52], [4.846, 8.746, 6.192], [6.202, 2.205, 7.451], [6.778, 5.261, 6.652], [9.075, 7.047, 12.475], [9.443, 6.507, 6.807], [0.129, 1.11, 9.967], [7.391, 0.088, 12.492], [1.699, 2.822, 7.642], [9.465, 6.393, 8.438], [7.808, 2.2, 5.4], [1.292, 4.925, 11.484], [5.353, 7.609, 11.185], [3.26, 8.761, 5.968], [2.483, 3.845, 11.373], [5.09, 1.649, 5.135], [9.194, 1.832, 6.177], [3.11, 1.397, 9.654], [3.418, 0.012, 10.445], [9.324, 9.931, 8.33], [9.663, 7.168, 10.964], [3.969, 6.852, 8.834], [2.619, 8.9, 7.446], [6.53, 4.688, 8.152], [7.13, 2.612, 12.16], [5.667, 3.229, 11.663], [3.077, 2.262, 8.278], [6.088, 8.315, 7.098], [6.265, 6.781, 6.607], [0.044, 6.703, 9.658], [1.585, 1.725, 12.46], [3.602, 1.123, 5.621], [4.38, 2.517, 12.363], [8.343, 5.433, 6.308], [1.749, 6.509, 7.808], [8.132, 8.267, 12.906], [1.966, 6.199, 12.262], [5.746, 3.326, 8.529], [9.299, 0.91, 9.033], [4.835, 7.901, 9.73], [5.972, 8.356, 8.73], [3.092, 10.142, 5.118], [4.138, 3.494, 8.379], [9.504, 1.694, 12.212], [0.406, 7.773, 21.535], [0.454, 9.524, 23.489], [4.528, 9.562, 19.268], [1.82, 9.523, 22.014], [10.387, 9.921, 12.212], [1.005, 6.366, 17.41], [7.069, 2.516, 22.033], [8.507, 9.617, 18.206], [5.658, 0.771, 21.544], [10.433, 2.474, 19.14], [2.614, 3.441, 14.142], [9.661, 4.267, 23.125], [1.87, 5.969, 19.889], [8.513, 9.52, 23.555], [7.265, 4.212, 19.367], [5.461, 2.718, 15.925], [8.18, 4.266, 21.746], [9.577, 0.733, 18.654], [7.069, 6.017, 22.033], [3.256, 9.521, 23.549], [8.515, 6.02, 23.555], [1.82, 2.522, 22.012], [1.612, 9.528, 19.904], [5.724, 7.785, 19.397], [3.56, 9.036, 13.468], [1.849, 2.57, 19.791], [7.072, 9.518, 22.028], [7.074, 9.595, 19.863], [7.652, 6.135, 16.25], [5.699, 2.516, 23.505], [5.653, 4.266, 21.546], [1.819, 6.023, 22.014], [2.935, 7.773, 21.73], [4.999, 6.022, 16.128], [8.183, 7.768, 21.741], [9.659, 7.769, 23.124], [3.192, 6.752, 16.892], [0.385, 3.26, 17.452], [5.655, 7.762, 21.546], [8.514, 2.516, 23.558], [9.661, 0.77, 23.124], [5.7, 6.015, 23.505], [1.007, 7.705, 19.161], [0.403, 4.272, 21.533], [6.339, 0.903, 15.676], [3.022, 4.532, 17.184], [7.844, 3.821, 17.429], [0.456, 2.522, 23.49], [2.826, 10.399, 18.618], [2.307, 8.562, 17.679], [4.402, 4.27, 23.127], [5.698, 9.519, 23.496], [6.303, 7.631, 15.894], [9.649, 8.072, 18.731], [2.937, 0.77, 21.728], [4.422, 8.428, 16.306], [4.402, 7.769, 23.127], [10.007, 4.487, 15.16], [2.39, 7.171, 15.077], [5.8, 0.75, 19.349], [2.933, 4.275, 21.731], [0.455, 6.02, 23.491], [2.952, 9.52, 15.442], [0.408, 0.776, 21.533], [4.403, 0.769, 23.125], [2.302, 0.527, 16.764], [6.939, 2.349, 19.933], [8.186, 0.769, 21.738], [6.276, 4.511, 16.391], [3.256, 2.522, 23.541], [3.256, 6.023, 23.546], [10.306, 7.128, 13.544], [1.106, 9.544, 14.478], [1.319, 5.449, 14.338], [9.168, 9.834, 14.226], [5.691, 4.799, 12.073], [6.802, 8.203, 17.758], [9.713, 5.155, 17.303], [5.738, 9.094, 12.735], [6.04, 6.908, 13.817], [3.297, 2.404, 16.148], [4.134, 1.574, 18.538], [4.342, 0.554, 15.177], [3.396, 4.383, 19.253], [8.943, 9.439, 16.21], [4.21, 6.668, 18.755], [8.099, 1.539, 14.797], [9.344, 4.183, 19.325], [6.894, 4.373, 14.327], [6.615, 9.472, 14.872], [6.937, 6.141, 19.893], [5.504, 4.277, 18.355], [8.943, 3.406, 13.752], [1.643, 8.428, 12.679]]}, "notes_on_the_results": {"known_limit": "Where our DFT code holds a lanthanide's 4f shell in the core, it uses pslibrary's PAW files with an added f projector. That projector was set by agreement with VASP, so a repeat in VASP isn't wholly independent. "}, "run_times": ["melt and quench of 2 cells with the learned potential PET-MAD, 64 runs (167 atoms): 2,269 to 6,037 s each on 4 vCPUs (AMD EPYC, Intel Xeon).", "r²SCAN relaxation in our DFT code, 127 runs (167 atoms): 453 to 4,989 s each on 16 vCPUs (AMD EPYC, Intel Xeon).", "HSE06 single point in our DFT code, 4 runs (167 atoms): 740 to 1,771 s each on 16 vCPUs (Intel Xeon).", "r²SCAN relaxation in our DFT code, with no result as it passed its time limit: 21,604 s on 16 vCPUs (Intel Xeon)."]}